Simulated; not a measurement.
{"formula": "LaY2Mg", "space_group": "Immm", "property": "orbital make-up of the electronic states", "method": {"name": "r²SCAN, with Löwdin's projections of the states", "program": "our DFT code", "known_error": "In our tests on 61 crystals, our DFT code and VASP agreed within 0.05 eV on a centre and 1 point on a share nine times in ten, but another choice of orbitals often changes a share by 10 to 60% of itself, and typically moves a centre by 0.1 eV, or by 0.3 for an early metal's d and 0.7 for a metal's p."}, "notes": ["Our DFT code projects the states on free atoms' orbitals, made orthogonal by Löwdin's method, and our own script averages over energy, so counts and shares are approximate.", "A shell's centre is the mean energy of the middle 80% of its filled states, over all its element's atoms, and its marks are the means around their 10% and 90% points. Its count includes its share of the bonds, so a formally empty shell has one too.", "Energies are from the Fermi level, and states are counted down to −12 eV, or −17 for La 5d and Y 4d. A shell may have gaps between its marks, so its centre is a mean and needn't be a level. Weight in a distant band can pull a mark far out, and the centre too.", "Densities of states are of both spins, and are converged to about 5%, except beside narrow peaks and in dips. Those at the Fermi level are averaged over about 0.1 eV, so beside a steep edge they take in its tail.", "The rest of the states lies in shells that aren't named, such as most elements' outer s, or in no orbital, as between the atoms. Most metals' empty p shells aren't projected on, so their neighbours' counts and shares take in part of that weight.", "The d shells of La and Y are wide enough to take in part of the neighbours' states, so their weight in the filled states and at the Fermi level can be too high.", "The f shell of La is empty in the free atom, so its count is mixed in from other states, and its weight in the filled states and at the Fermi level depends much on the projection."], "structure": {"cell": {"a": 3.886, "b": 5.733, "c": 11.551}, "sites": [["La", "2a", 0, 0, 0], ["Y", "4j", 0.5, 0, 0.2742], ["Mg", "2c", 0.5, 0.5, 0]], "relaxed_in": "r²SCAN", "starting_structure": "a calculated one from the Alexandria database"}, "values": {"filled_shells": {"La 5d": {"electrons_per_atom": 2.6, "centre_eV": -0.97, "lower_mark_eV": -2.5, "upper_mark_eV": -0.2}, "La 4f": {"electrons_per_atom": 0.1, "centre_eV": -0.44, "lower_mark_eV": -1.4, "upper_mark_eV": -0.1}, "Y 4d": {"electrons_per_atom": 2.1, "centre_eV": -0.82, "lower_mark_eV": -2.1, "upper_mark_eV": -0.1}}, "states_at_the_fermi_level_per_eV_per_atom": 1.29, "mean_states_per_eV_per_atom_in_ranges_from_the_fermi_level": {"−1.5 to 0 eV": 1.11, "−0.3 to 0 eV": 1.46, "0 to 0.3 eV": 1.14, "0 to 1.5 eV": 1.16}, "shares_at_the_fermi_level_percent": {"Y 4d": 54, "La 5d": 26, "La 4f": 3, "the rest": 17}, "states_at_the_fermi_level_per_eV_per_atom_of_its_element": {"La 5d": 1.37, "La 4f": 0.17, "Y 4d": 1.39}}, "ground_state": {"method": "r²SCAN", "program": "our DFT code", "energy_above_hull_meV_per_atom": 47, "magnetic_order": "none"}, "notes_on_the_results": {"notes": ["Within 1.5 eV of the Fermi level the density of states, per eV and atom and averaged over about 0.1 eV, is highest (1.67) at the upper end of that range. Within 1.5 eV of the Fermi level it is lowest (0.57) at the lower end of that range."]}, "run_times": {"this_property": ["Our DFT code, r²SCAN single point with density of states (4 atoms, 10×10×10 k-mesh, 18×18×18 k-mesh for the density of states): 17 s on 16 vCPUs (AMD EPYC)."]}}